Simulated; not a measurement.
{"formula": "CrRu2Zn", "space_group": "P4/mmm", "property": "plasma frequency and Fermi velocity", "method": {"name": "r²SCAN", "program": "The DFT code and BoltzTraP2 26.3.1", "known_error": "In our tests on 28 metals, its plasma frequencies missed the measured ones by 13% in the median and were mostly too high, most of all in the magnets Fe and FeSn, at 1.7 and 2.6 times the measured."}, "notes": ["BoltzTraP2 interpolated the bands from 354 irreducible k-points. The sums over the Fermi surface are at 300 K, without spin–orbit coupling. The plasma frequency is Drude's, unscreened. All electrons are taken to have one mean free path λ, which isn't calculated. Correlations that make electrons heavier are left out.", "These are the figures of the magnetic order that is given, and can change much with that order.", "The remaining notes are on the crystal's structure and ground state.", "r²SCAN puts the magnetic metals Cr, Fe and Co too low in energy beside many of their compounds, so one that has been made can seem unstable, most of all where that element is among its competing phases.", "r²SCAN can give a metal moments that are too large, or that the real one lacks, and can choose the wrong order."], "caution": "The crystal's structure or ground state is in some doubt; see the notes after the results.", "structure": {"cell": {"a": 2.922, "c": 6.131}, "sites": [["Cr", "1a", 0, 0, 0], ["Ru", "2h", 0.5, 0.5, 0.2408], ["Zn", "1b", 0, 0, 0.5]], "relaxed_in": "r²SCAN", "starting_structure": "a calculated one from the Alexandria database"}, "values": {"plasma_frequency_eV": 4.8, "rms_fermi_velocity_1e5_m_per_s": 3.8, "resistivity_times_mean_free_path_1e-16_ohm_m2": 9.43, "lowest_plasma_frequency_eV": 3.01, "highest_plasma_frequency_eV": 5.48, "resistivity_times_mean_free_path_along_best_axis_1e-16_ohm_m2": 7.36, "resistivity_times_mean_free_path_along_worst_axis_1e-16_ohm_m2": 21.6, "spin_polarisation_of_current_percent": -5}, "ground_state": {"method": "r²SCAN", "program": "dft", "energy_above_hull_meV_per_atom": 83, "magnetic_order": "ferromagnetic", "kind_of_order_is_decided_in_this_method": false}, "notes_on_the_results": {"notes": ["The plasma frequency is 5.48 eV in the ab plane and 3.01 along c, with a root mean square of 4.80.", "The resistivity times λ is 7.36 × 10⁻¹⁶ Ω m² in the ab plane and 21.6 along c, with a harmonic mean of 9.43.", "The mean plasma frequency is 3.31 eV for the majority spin and 3.48 eV for the minority spin, which add in squares. In these sums the two spins have 0.63 and 0.17 states per eV and atom, with root-mean-square velocities of 2.94 and 6.01 × 10⁵ m/s. With one relaxation time, the current's spin polarisation is 5%, in favour of the minority spin.", "The remaining notes are on the crystal's structure and ground state.", "The magnetic order is undecided, since the lowest states are too close to rank with confidence."]}, "run_times": {"this_property": ["r²SCAN single point with band energies, 3 runs (4 atoms, 4,096 k-points, spin-polarised): from 12 s (bands at 135 k-points) to 13 s (bands at 354 k-points) on 16 vCPUs (AMD EPYC), summing to 37 s.", "BoltzTraP2, band interpolation and Boltzmann transport, 2 runs (4 atoms, 13 bands): 17 s (354 irreducible k-points) and 18 s (135 irreducible k-points) on 4 vCPUs (Intel Xeon).", "Together these used 12 vCPU-minutes."]}}